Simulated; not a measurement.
{"film": "amorphous Na₂Si₂O₅", "guest": "Ga", "charge": "+1", "method": "Plane-wave PAW DFT in our DFT code, at Γ, in fixed periodic cells with one added atom of the guest. Many starts were proposed by a learned potential, and r²SCAN found every structure here, with a cutoff of 330 eV, coarse grids and a held total spin. Energies are single points at those structures, with a free spin and the program's search for lower electronic states, in r²SCAN, r²SCAN+rVV10 and PBEsol at 570 eV, and in HSE06 and DD-PBE0 at 510 eV. (The cutoffs are smooth, and the program's warnings quote their upper ends, 10% higher.) Another method may prefer another site, spin or path than r²SCAN's. DD-PBE0 is PBE0 with 1/ε∞ of exact exchange, here 0.44. A full shell with a wide gap was tested for a magnetic state only in r²SCAN. There is no spin–orbit coupling, and no thermal or zero-point term. A cell's highest filled and lowest empty Kohn–Sham levels are given where they lie at the guest, shifted for its images, which can put them outside the gap.", "cells": "The film is modelled by 6 periodic cells, with no surface, which were chosen from 8 for a low energy, a wide gap and few dangling bonds. First the learned potential PET-MAD-S 1.6 quenched them from the melt at a median rate of about 70 K/ps, with springs to keep hot anions from pairing. r²SCAN, in an earlier build of our DFT code, then aged each by keeping whichever of over 100 local disturbances lowered it, and r²SCAN+rVV10 relaxed it to zero stress. This record uses 2 of them.", "check_against_measurements": "This film and charge haven't been checked. In the method's main check, which it missed, singly charged ions' barriers in SiO₂ and As₂Se₃ were about a quarter too low. Six looser comparisons were from 56% too low to 31% too high, and four disputed or doubtful measurements were missed by factors of 2 to 9.", "known_errors": "Cells' barriers scatter by a median 21% of their mean. A missed chain leaves a barrier too high, and a missed site too low. Searched twice as hard from another seed, 11 barriers under 2.8 eV moved by a mean of 7% (37% at worst). Higher ones are usually too high: 11 moved by a mean of 12% (39% at worst), mostly downwards. The RPA, at r²SCAN's structures, differed from 113 full shells' barriers by a mean of 4%, and VASP's r²SCAN from 14 barriers by 1%. In cells four times as large, 9 barriers at charge +1 moved by a mean of 1.4%, and 3 other saddles weren't found again. Real films have rarer and deeper traps, and other defects, than a few small cells do.", "film_alone": {"atoms_in_a_cell": {"Na": 24, "O": 60, "Si": 24}, "density_g_per_cm3": 2.49, "r²SCAN_permittivity_at_Γ_as_a_median_of_three_cells": {"static": 5.92, "optical": 2.27}, "gap_at_Γ_eV": {"r²SCAN": 4.28, "r²SCAN+rVV10": 4.16, "PBEsol": 3.69, "HSE06": 5.36, "DD-PBE0": 8.0}}, "definitions": "A cell's barrier is the highest top on the lowest chain of hops found that takes the guest from its lowest site to a site at least 10 Å away, and counts from the lowest site. The search, in r²SCAN, pulled the guest from the low sites in many directions, ran elastic bands between some of them, converged the saddles that mattered, and relaxed to both sides of each. The other methods were run only at the first site and r²SCAN's one or two highest tops, so they can miss their own highest. It's that atom's own barrier, with no field and no other defect. The charge is the whole cell's, and the barrier has no correction for its images. The film's strain energy is that of its atoms as they stand, with the guest taken away, over the untouched film. Its lasting change compares the last site with the first, each emptied and relaxed. Two of the film's atoms count as bonded up to 0.33 Å over their covalent radii's sum, unless both are Si, Ge, B or P and they share two or more N, O or C neighbours. A bond is listed as broken or made only if their distance also changes by over 0.5 Å, and a metal's contacts with metals, Si or Ge aren't listed.", "this_charge's_mean_energy_over_the_stablest_at_mid-gap_eV": {"r²SCAN": 0.29, "HSE06": 1.07}, "mean_barrier_eV": {"r²SCAN": 1.67, "r²SCAN+rVV10": 1.66, "PBEsol": 1.49, "HSE06": 1.61, "DD-PBE0": 1.69}, "methods_spread_percent_of_r²SCAN's": 12, "methods_agree_on_the_cells'_order": true, "rates": {"about": "log₁₀ of the rate a second of such a move, from each method's mean barrier, with an assumed prefactor of 10¹³ a second, no field, and the film and the charge unchanged. An error of 0.2 eV is 1.5 powers of ten at 400 °C.", "100 °C": {"r²SCAN": -9.6, "r²SCAN+rVV10": -9.4, "PBEsol": -7.1, "HSE06": -8.7, "DD-PBE0": -9.8, "r²SCAN's_slowest_and_fastest_cells": [-11.4, -7.6]}, "400 °C": {"r²SCAN": 0.5, "r²SCAN+rVV10": 0.6, "PBEsol": 1.8, "HSE06": 0.9, "DD-PBE0": 0.3, "r²SCAN's_slowest_and_fastest_cells": [-0.5, 1.6]}}, "by_cell": {"cell 1": {"search": "13 paths that a learned potential proposed, 388 pulls and 14 bands met 169 sites and 65 converged saddles, in 17,192 force calls, of which the last 3,646 gained little or nothing.", "barrier_eV": {"r²SCAN": 1.52, "r²SCAN+rVV10": 1.53, "PBEsol": 1.28, "HSE06": 1.42, "DD-PBE0": 1.47}, "r²SCAN": {"lowest_site": {"film's_bonds_changed": {"broken": {"Na–O": 6, "Si–O": 1}, "made": {"Na–O": 6, "Si–O": 1}}, "neighbours_Å": "O 1.91, O 1.97, Na 3.10, Na 3.27, Na 3.30", "guest's_Bader_charge_e": 0.71, "cell's_moment_μB": 0, "highest_filled_level": {"over_the_film's_valence_edge_eV": 0.11, "share_on_the_guest": 0.53}, "lowest_empty_level": {"over_the_film's_valence_edge_eV": 3.88, "share_on_the_guest": 0.44}, "film's_strain_energy_eV": 1.79, "atoms_within_3.6_Å_of_the_guest_xyz": "O 0.29 -1.68 -0.86; O 1.54 0.75 -0.99; Si 1.08 1.58 -2.25; Na -0.88 2.89 0.68; Si 0.65 -3.14 -0.27; Na 2.48 -1.28 -1.63; Na -1.37 -2.19 1.99; O 0.00 2.75 -1.82; Na -3.27 0.27 0.30; O -0.05 1.09 3.23; O 0.34 0.67 -3.36; O 1.20 2.82 1.62; Na -1.69 -2.12 -2.21; O 2.42 0.57 2.54"}, "highest_top": {"distance_from_the_lowest_site_Å": 10.0, "film's_bonds_changed_since_then": {"broken": {"Na–O": 12, "Si–O": 1}, "made": {"Na–O": 11, "Si–O": 1}}, "neighbours_Å": "O 1.90, O 2.29, O 2.37, Na 2.69, Na 3.47", "guest's_Bader_charge_e": 0.74, "cell's_moment_μB": 0, "highest_filled_level": {"over_the_film's_valence_edge_eV": 0.09, "share_on_the_guest": 0.52}, "film's_strain_energy_eV": 2.37, "atoms_within_3.6_Å_of_the_guest_xyz": "O 0.88 -1.48 0.80; O -1.54 -1.60 -0.57; O -1.81 -0.09 1.53; Na -0.22 0.20 -2.68; O 1.56 1.18 1.97; Si -2.09 -1.62 0.91; Na 2.54 -1.32 -1.17; Si 0.35 -2.77 1.61; Si 2.59 1.77 0.80; O 3.21 0.52 0.04; O 1.72 2.79 -0.10; Na -3.16 -0.04 -1.15; Na 2.72 -0.97 1.87; Na -1.09 3.12 1.06; O -1.31 -2.68 1.89; O -2.10 1.15 -2.60"}, "hops": [{"top_eV": 1.04, "neighbours_at_the_top_Å": "O 2.03, O 2.23, Na 2.80", "next_site_eV": 0.76, "neighbours_there_Å": "O 1.98, O 2.00, Na 2.83, Na 3.42", "guest_moves_Å": 3.8, "film's_largest_move_Å": 1.6}, {"top_eV": 1.32, "neighbours_at_the_top_Å": "O 2.05, O 2.08, O 2.23, Na 2.96, Na 3.09, Na 3.34", "next_site_eV": 0.45, "neighbours_there_Å": "O 1.99, O 2.08, O 2.10, Na 3.02, Na 3.13, Na 3.35", "guest_moves_Å": 2.5, "film's_largest_move_Å": 2.2, "lesser_sites_passed": 2}, {"top_eV": 1.38, "neighbours_at_the_top_Å": "O 1.97, O 1.99, Na 3.05, Na 3.24", "next_site_eV": 0.57, "neighbours_there_Å": "O 1.96, O 2.08, Na 2.92, Na 3.13, Na 3.47", "guest_moves_Å": 2.2, "film's_largest_move_Å": 1.6, "lesser_sites_passed": 3}, {"top_eV": 1.41, "neighbours_at_the_top_Å": "O 1.98, O 2.02, Na 2.64, Na 3.10", "next_site_eV": 0.35, "neighbours_there_Å": "O 1.91, O 2.07, Na 2.98, Na 3.15", "guest_moves_Å": 4.0, "film's_largest_move_Å": 2.3, "lesser_sites_passed": 2}, {"top_eV": 1.42, "neighbours_at_the_top_Å": "O 2.02, Na 3.15", "next_site_eV": 0.68, "neighbours_there_Å": "O 1.98, O 2.35", "guest_moves_Å": 2.5, "film's_largest_move_Å": 2.2, "lesser_sites_passed": 1}, {"top_eV": 1.52, "neighbours_at_the_top_Å": "O 1.90, O 2.29, O 2.37, Na 2.69, Na 3.47", "next_site_eV": 1.14, "neighbours_there_Å": "O 1.87, O 1.97, Na 2.71, Na 2.97, Na 3.32", "guest_moves_Å": 1.2, "film's_largest_move_Å": 3.3}], "film's_bonds_changed_at_the_end": {"broken": {"Na–O": 14, "Si–O": 1}, "made": {"Na–O": 11, "Si–O": 1}}, "lasting_change_in_the_film_eV": 0.04}}, "cell 2": {"search": "134 pulls and 7 bands met 69 sites and 14 converged saddles, in 5,663 force calls, of which the last 3,824 gained little or nothing.", "barrier_eV": {"r²SCAN": 1.81, "r²SCAN+rVV10": 1.79, "PBEsol": 1.69, "HSE06": 1.8, "DD-PBE0": 1.91}, "r²SCAN": {"lowest_site": {"film's_bonds_changed": {"broken": {"Na–O": 9}, "made": {"Na–O": 8}}, "neighbours_Å": "O 1.94, O 1.95, O 2.29, Na 2.92, Na 3.00", "guest's_Bader_charge_e": 0.74, "cell's_moment_μB": 0, "highest_filled_level": {"over_the_film's_valence_edge_eV": 0.87, "share_on_the_guest": 0.5}, "film's_strain_energy_eV": 2.71, "atoms_within_3.6_Å_of_the_guest_xyz": "O 0.33 -1.38 -1.33; O 0.68 1.57 -0.94; O 2.07 -0.22 0.96; Na -2.44 -1.53 0.51; Na -1.89 1.00 2.10; Si 2.23 1.78 -1.31; Si 1.91 -1.11 2.26; Na 1.64 2.31 1.51; O -2.84 -0.49 -1.52; Na 2.46 -2.01 -0.91; Si 0.18 -1.89 -2.83; O 2.89 0.33 -1.83; O 1.37 -2.59 1.87; O 0.86 -0.55 3.39"}, "highest_top": {"distance_from_the_lowest_site_Å": 4.3, "film's_bonds_changed_since_then": {"broken": {"Na–O": 10}, "made": {"Na–O": 10}}, "neighbours_Å": "O 1.94, Na 2.92", "guest's_Bader_charge_e": 0.78, "cell's_moment_μB": 0, "lowest_empty_level": {"over_the_film's_valence_edge_eV": 3.34, "share_on_the_guest": 0.55}, "film's_strain_energy_eV": 1.59, "atoms_within_3.6_Å_of_the_guest_xyz": "O -0.85 1.40 1.04; O -0.07 -1.70 1.90; O 0.87 0.81 -2.36; Na -1.74 -1.67 -1.65; Si -1.53 1.00 2.44; Na 0.78 3.04 0.66; Si -1.67 -1.86 2.11; O -2.34 -0.40 2.31; O 2.28 -0.75 2.36; O -0.71 2.79 -1.77; O -2.27 -2.40 0.69; Si 1.46 -2.17 2.32; Si 0.78 2.46 -2.39"}, "hops": [{"top_eV": 1.7, "neighbours_at_the_top_Å": "O 2.13, O 2.22, O 2.39, O 2.47, Na 3.06", "next_site_eV": 0.72, "neighbours_there_Å": "O 1.91, O 2.10, Na 2.94, Na 3.09", "guest_moves_Å": 2.8, "film's_largest_move_Å": 2.6, "lesser_sites_passed": 2}, {"top_eV": 1.81, "neighbours_at_the_top_Å": "O 1.94, Na 2.92", "next_site_eV": 1.58, "neighbours_there_Å": "O 2.07, O 2.45", "guest_moves_Å": 3.1, "film's_largest_move_Å": 2.3, "lesser_sites_passed": 1}, {"top_eV": 1.8, "neighbours_at_the_top_Å": "O 2.11, Na 3.08, Na 3.37", "next_site_eV": 1.02, "neighbours_there_Å": "O 1.97, Na 3.24", "guest_moves_Å": 5.1, "film's_largest_move_Å": 1.4, "lesser_sites_passed": 2}], "film's_bonds_changed_at_the_end": {"broken": {"Na–O": 2}, "made": {"Na–O": 2}}, "lasting_change_in_the_film_eV": -0.49}}}, "run_times": ["further relaxations at one charge, in r²SCAN at the searches' cutoff, in our DFT code, 2 runs (109 atoms): 62 s each on one H100.", "a stretch of the search for hops, in r²SCAN at the searches' cutoff, in our DFT code, 5 runs (109 atoms): 327 to 566 s each on one H100.", "searches for saddles and their ends with a learned potential, and not DFT, 2 runs (109 atoms): 373 to 398 s each on one shared H100.", "saddles from proposed paths, in r²SCAN at the searches' cutoff, in our DFT code (109 atoms): 175 s on one H100.", "bands that could complete a lower chain, in r²SCAN at the searches' cutoff, in our DFT code, 2 runs (109 atoms): 22 to 28 s each on one H100.", "single points in r²SCAN, with the search for lower states, in our DFT code, 7 runs (108 to 109 atoms): 109 to 343 s each on 8 vCPUs (AMD EPYC 9755).", "single points in r²SCAN, then r²SCAN+rVV10, then PBEsol, with the search for lower states, in our DFT code, 6 runs (109 atoms): 76 to 189 s each on 8 vCPUs (AMD EPYC 9755).", "single points in HSE06, then DD-PBE0, with the search for lower states, in our DFT code, 6 runs (109 atoms): 15 to 27 s each on one H100.", "relaxations of the film with the guest taken out, in r²SCAN at the searches' cutoff, in our DFT code, 2 runs (108 atoms): 387 to 390 s each on 4 vCPUs (AMD EPYC 9755)."]}